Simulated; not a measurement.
{"title": "On fluorinated anatase TiO₂(101), with 10.3 F per nm², one Ti atom takes 2 H in exchange for the surface's halide", "sort": "ligand exchange", "process": "A model of a step in thermal atomic layer etching. Materials and reagents are varied systematically, so this pair needn't be a known or workable etch.", "surface": "fluorinated anatase TiO₂(101), with 10.3 F per nm². The reacting atom is one of the top Ti atoms, chosen for its bonds to F. It starts with 4 O and 2 F as neighbours, of which 1 F is terminal.", "notation": "Each energy is that of its equation's right side less the left, so it's negative where energy is released. What isn't in square brackets is a gas.", "series": [{"series": "On fluorides and fluorinated surfaces, a metal atom takes 2 H in exchange for the surface's halide", "what_changes": "the surface", "here": "fluorinated anatase TiO₂(101), with 10.3 F per nm²"}, {"series": "On fluorinated anatase TiO₂(101), with 10.3 F per nm², one Ti atom takes 2 of an anionic ligand in exchange for the surface's halide", "what_changes": "the ligand", "here": "H"}, {"series": "On fluorinated anatase TiO₂(101), with 10.3 F per nm², one Ti atom takes one H after another", "what_changes": "their number", "here": 2}], "method": {"slab": "The slab was cut from the bulk crystal, with 4 corrugated layers, of which the lowest is held. Some of the top layer's O were each exchanged for two F, at places that were sought with the learned potential PET-MAD and ranked in r²SCAN+rVV10. Its back has the same ending, which is held too. For this record DFT relaxed all but the 42 held atoms of the slab's 156 (Ti₄₈O₈₄F₂₄), in a periodic cell of 11.33 by 10.25 Å at 90° (1.16 nm²) that is 35 Å high.", "dft": "Plane-wave PAW DFT in our DFT code, with a cutoff of 570 eV (around which the plane waves fade out), a 2×2 mesh of k-points shifted from Γ by 0.5 and 0.5 of a step, Gaussian smearing of 0.02 eV and a dipole correction. Each gas is one molecule in a box, at the same cutoff. Structures were converged on r²SCAN+rVV10's own forces, to 0.03 eV/Å unless a doubt says otherwise, by our optimiser, in which a learned potential only chooses the next point. Each energy is then a single point with a search for lower electronic states, magnetic ones included. The values in HSE06-D3(BJ), rev-vdW-DF2, RPBE and ωB97M-V are such single points on r²SCAN+rVV10's structures, and not those methods' own minima or saddles. RPBE has no dispersion term, so can put a state that dispersion binds, as it does a large adsorbed molecule, far too high.", "search": "Each changed surface was searched with the potential PET-MAD-S 1.6, learned from r²SCAN without spin, with D3(BJ) added, in 144 to 576 relaxations from random starts, short hot dynamics, ligands placed anew and hops of anions. Only forms in which every ligand is whole and bonded to the reacting atom, and no other metal atom has moved by over 1.6 Å, were counted. Those counts include a deeper search, from new starts and with more moves of anions, for the surface with 2 H on its Ti atom and 2 F fewer and the surface without its Ti atom and 4 F. The vacancy was also searched without the limit on moves, which found nothing over 0.1 eV below the given form. More starts were then made from these states' forms and their relatives' (with other ligands, or more or fewer, on this slab or a like one), and most were first relaxed and ranked with a second learned potential. Such a start led DFT to the given form of [the surface without its Ti atom and 4 F]. This record's counts and times leave out that ranking, and the starts that weren't kept. Molecules' shapes and spins were searched with the learned potential OrbMol-v2. DFT relaxed the lowest one or few of each, and its own lowest is given. A lower form may exist."}, "known_errors": ["This sort missed our check against the temperatures at which chlorosilanes and TiCl₄ begin to etch fluoride powders, which tests only an order. Over 17 cases, the energy of an atom's whole removal from one flat face in r²SCAN+rVV10 put 28 of 38 like pairs (74%) in the measured order, where the mark was 75% and chance gives 50%. Those cases rest on seven slabs, and no other ligand or sort of surface was tested.", "A search with twice the effort and another seed led DFT to a form of one of the changed surfaces over 0.1 eV lower in 11 of 46 repeated cases (by up to 1.33 eV). Those repeats were made without any deeper search. On halides, slabs with 1.5 to 2.1 times the atoms changed 12 cases' energies by 0.076 eV on average (2.1% of their mean size), and by at most 0.22. VASP, on the same structures and where it found the same total moments, changed 26 cases' energies by 0.035 eV on average (1.3% of their mean size), and by at most 0.18. A finer k-mesh changed 24 cases' energies by 0.007 eV on average (0.2% of their mean size), and by at most 0.08.", "With two or more ligands on the atom, one search alone can miss a far lower form. ", "Molecules and crystals passed our check of the changes between like cases, against measured or tabulated enthalpies, which include the vibrations that these energies lack. r²SCAN+rVV10's mean errors, with their shares of the enthalpies' mean size, were 0.17 eV (5%) for 19 sublimations of halides, 0.10 eV (9%) for 13 gaseous dimers and adducts, 0.31 eV (33%) for 9 gas reactions that each exchange two to four F for Cl (half of it from InF₃ alone) and 0.33 eV (35%) for 4 reactions that form gaseous acetylacetonates. In the first two groups its values mostly lie above the enthalpies. On r²SCAN+rVV10's structures the four shares were 4, 8, 50 and 52% in HSE06-D3(BJ); 11, 10, 39 and 46% in rev-vdW-DF2; 43, 42, 41 and 53% in RPBE; 4, 5, 35 and 24% in ωB97M-V.", "Energies are electronic ones, extrapolated to no smearing, with no zero-point, thermal or entropy terms and no spin–orbit coupling. They hold for this slab and coverage, and the slab's size wasn't varied for this case.", "These are differences between minima. No barrier was calculated, nor any decomposition of the ligands, and each gas is the one written molecule, though some would condense or form larger ones."], "values": [{"quantity": "energy to take up the last ligand from its acid", "definition": "[the surface with 1 H on its Ti atom and 1 F fewer] + H₂ → [the surface with 2 H on its Ti atom and 2 F fewer] + HF", "eV": {"r²SCAN+rVV10": 1.71, "HSE06-D3(BJ)": 1.42, "rev-vdW-DF2": 1.64, "RPBE": 1.52, "ωB97M-V": 1.48}, "agreement": "The 4 methods with dispersion agree on the sign, and span 0.29 eV, or 17% of r²SCAN+rVV10's value. RPBE, without dispersion, has the same sign as r²SCAN+rVV10."}, {"quantity": "energy for the atom to leave with its ligands", "definition": "[the surface with 2 H on its Ti atom and 2 F fewer] → [the surface without its Ti atom and 4 F] + TiH₂F₂", "eV": {"r²SCAN+rVV10": 4.23, "HSE06-D3(BJ)": 4.38, "rev-vdW-DF2": 3.63, "RPBE": 2.12, "ωB97M-V": 4.09}, "agreement": "The 4 methods with dispersion agree on the sign, and span 0.75 eV, or 18% of r²SCAN+rVV10's value. RPBE, without dispersion, has the same sign as r²SCAN+rVV10."}, {"quantity": "energy for the atom to leave as its plain halide", "definition": "[the starting surface] → [the surface without its Ti atom and 4 F] + TiF₄", "eV": {"r²SCAN+rVV10": 3.5, "HSE06-D3(BJ)": 3.53, "rev-vdW-DF2": 2.78, "RPBE": 1.11, "ωB97M-V": 3.47}, "agreement": "The 4 methods with dispersion agree on the sign, and span 0.75 eV, or 21% of r²SCAN+rVV10's value. RPBE, without dispersion, has the same sign as r²SCAN+rVV10."}, {"quantity": "energy of the whole removal from this site", "definition": "[the starting surface] + 2 H₂ → [the surface without its Ti atom and 4 F] + TiH₂F₂ + 2 HF", "eV": {"r²SCAN+rVV10": 7.85, "HSE06-D3(BJ)": 7.4, "rev-vdW-DF2": 7.03, "RPBE": 5.16, "ωB97M-V": 7.35}, "agreement": "The 4 methods with dispersion agree on the sign, and span 0.82 eV, or 10% of r²SCAN+rVV10's value. RPBE, without dispersion, has the same sign as r²SCAN+rVV10."}, {"quantity": "energy to take up the last ligand from another reagent", "definition": "[the surface with 1 H on its Ti atom and 1 F fewer] + SiH₄ → [the surface with 2 H on its Ti atom and 2 F fewer] + SiH₃F", "eV": {"r²SCAN+rVV10": 0.55, "HSE06-D3(BJ)": 0.42, "rev-vdW-DF2": 0.54, "RPBE": 0.54, "ωB97M-V": 0.38}, "agreement": "The 4 methods with dispersion agree on the sign, and span 0.17 eV, or 31% of r²SCAN+rVV10's value. RPBE, without dispersion, has the same sign as r²SCAN+rVV10."}, {"quantity": "energy of the whole removal from this site by that reagent", "definition": "[the starting surface] + 2 SiH₄ → [the surface without its Ti atom and 4 F] + TiH₂F₂ + 2 SiH₃F", "eV": {"r²SCAN+rVV10": 5.54, "HSE06-D3(BJ)": 5.41, "rev-vdW-DF2": 4.83, "RPBE": 3.22, "ωB97M-V": 5.14}, "agreement": "The 4 methods with dispersion agree on the sign, and span 0.71 eV, or 13% of r²SCAN+rVV10's value. RPBE, without dispersion, has the same sign as r²SCAN+rVV10."}], "notes": ["In the search for the surface with 1 H on its Ti atom and 1 F fewer, the learned potential met a form 1.70 eV below its own lowest, in which a ligand broke up or bonded to another atom than a metal's, and which DFT didn't calculate. That form was passed over, so the state may be metastable.", "In the search for the surface with 2 H on its Ti atom and 2 F fewer, the learned potential met a form 2.69 eV below its own lowest, in which a ligand broke up or bonded to another atom than a metal's, and which DFT didn't calculate. That form was passed over, so the state may be metastable.", "Around the vacancy, 1 of the surface's own O has changed site. That state's energy includes this, on which the methods can differ much."], "states": {"about": "All of these are r²SCAN+rVV10's, unless a key names another method. An atom's number is its place in the cell, and a bonded neighbour is any atom within about 1.3 times the sum of the covalent radii. A slab's gap and edges are those of the whole thin slab at its k-points, surface states and underside included, so they aren't the material's own. Those points omit Γ, so they can overstate even the slab's gap, and serve only to compare states. Where a molecule has no bound empty level, its LUMO is a state of its box. The dipole is the whole cell's, and is positive where its positive end is on top. Numbers differ from state to state. Positions are those of the reacting atom, its ligands and their bonded neighbours, or of the atoms around a vacancy, with the vacuum along +z.", "each": [{"state": "the starting surface", "formula": "Ti₄₈O₈₄F₂₄", "bonded_neighbours_Å": {"Ti144": "F156 1.75, F150 1.99, O138 1.93, O137 1.93, O131 1.97, O118 2.07"}, "bonds_that_tie_it_to_the_surface_Å": {"Ti144": [1.93, 1.93, 1.97, 1.99, 2.07]}, "bader_charges_e": {"Ti144": 2.42}, "gap_eV": {"r²SCAN+rVV10": 2.98, "HSE06-D3(BJ)": 4.13}, "band_edges_from_the_vacuum_eV": {"r²SCAN+rVV10": {"highest_filled": -9.61, "lowest_empty": -6.63}, "HSE06-D3(BJ)": {"highest_filled": -10.48, "lowest_empty": -6.35}}, "dipole_e_Å": -0.02, "positions_Å": "O118 7.54 7.32 17.61; O131 7.54 4.38 18.50; O137 9.43 5.88 19.04; O138 5.65 5.88 19.03; Ti144 7.54 6.17 19.33; F150 7.54 8.07 19.91; F156 7.54 5.75 21.02"}, {"state": "the surface with 1 H on its Ti atom and 1 F fewer", "formula": "Ti₄₈HO₈₄F₂₃", "other_starts_relaxed_by_dft_lie_higher_by_eV": [0.12], "bonded_neighbours_Å": {"Ti144": "F155 1.76, H156 1.92, O138 1.94, O137 1.94, O118 1.96, O131 2.01"}, "bonds_that_tie_it_to_the_surface_Å": {"Ti144": [1.94, 1.94, 1.96, 2.01]}, "ligands'_bonds_to_metal_atoms_Å": ["H: H156–Ti124 1.83, H156–Ti144 1.92"], "rise_from_its_starting_place_Å": -0.08, "bader_charges_e": {"Ti144": 2.35, "H156": -0.47}, "gap_eV": {"r²SCAN+rVV10": 2.72, "HSE06-D3(BJ)": 3.77}, "dipole_e_Å": 0.0}, {"state": "the surface with 2 H on its Ti atom and 2 F fewer", "formula": "Ti₄₈H₂O₈₄F₂₂", "bonded_neighbours_Å": {"Ti144": "H156 1.68, H155 1.87, O118 1.90, O137 1.93, O138 1.93, O131 2.04"}, "bonds_that_tie_it_to_the_surface_Å": {"Ti144": [1.9, 1.93, 1.93, 2.04]}, "ligands'_bonds_to_metal_atoms_Å": ["H: H155–Ti124 1.87, H155–Ti144 1.87", "H: H156–Ti144 1.68"], "rise_from_its_starting_place_Å": -0.2, "bader_charges_e": {"Ti144": 2.13, "H155": -0.42, "H156": -0.32, "sum over the ligands": -0.75}, "gap_eV": {"r²SCAN+rVV10": 1.66, "HSE06-D3(BJ)": 2.67}, "band_edges_from_the_vacuum_eV": {"r²SCAN+rVV10": {"highest_filled": -8.15, "lowest_empty": -6.49}, "HSE06-D3(BJ)": {"highest_filled": -8.83, "lowest_empty": -6.17}}, "dipole_e_Å": 0.08, "positions_Å": "O118 7.54 7.35 17.56; Ti124 7.54 9.17 18.26; O131 7.54 4.32 18.53; O137 9.42 5.85 19.09; O138 5.66 5.85 19.08; Ti144 7.54 6.27 19.13; H155 7.54 8.03 19.74; H156 7.54 6.65 20.76"}, {"state": "H₂", "formula": "H₂", "bonded_neighbours_Å": {"H1": "H2 0.74"}, "bader_charges_e": {"H1": 0.0, "H2": 0.0}}, {"state": "HF", "formula": "HF", "bonded_neighbours_Å": {"H1": "F2 0.92"}, "bader_charges_e": {"H1": 0.72, "F2": -0.72}}, {"state": "the surface without its Ti atom and 4 F", "formula": "Ti₄₇O₈₄F₂₀", "other_starts_relaxed_by_dft_lie_higher_by_eV": [0.09, 0.11, 0.27], "bonded_neighbours_Å": {"F151": "Ti123 1.98, Ti141 2.00", "O138": "Ti121 1.79, Ti140 1.85", "O118": "Ti124 1.79, Ti108 1.86", "O131": "Ti123 1.77, Ti121 1.84", "Ti123": "O131 1.77, O111 1.88, O115 1.97, O130 2.08, F151 1.98, F147 1.98", "Ti124": "O114 1.78, O118 1.79, O129 1.93, O127 1.93, O135 2.14", "Ti140": "O120 1.80, O137 1.84, O138 1.85, O134 1.94, O128 2.07", "Ti141": "F148 1.76, F151 2.00, F144 2.04, O134 1.86, O130 1.89, O117 2.06"}, "gap_eV": {"r²SCAN+rVV10": 2.94, "HSE06-D3(BJ)": 4.1}, "dipole_e_Å": 0.5, "positions_Å": "O118 18.85 7.41 17.59; Ti123 9.31 3.95 18.30; Ti124 18.87 9.12 18.12; O131 7.54 3.99 18.49; O138 16.89 5.73 19.19; Ti140 15.12 6.24 19.05; Ti141 11.41 6.06 19.31; F151 9.44 5.80 19.01"}, {"state": "TiH₂F₂", "formula": "TiH₂F₂", "bonded_neighbours_Å": {"Ti1": "H2 1.69, H3 1.69, F4 1.74, F5 1.74"}, "bader_charges_e": {"Ti1": 2.12, "H2": -0.45, "H3": -0.45, "F4": -0.61, "F5": -0.61}, "homo_lumo_gap_eV": {"r²SCAN+rVV10": 3.93, "HSE06-D3(BJ)": 5.32}, "positions_Å": "Ti1 8.22 8.16 8.00; H2 7.83 9.26 6.77; H3 6.81 7.61 8.77; F4 9.18 8.99 9.18; F5 8.99 6.78 7.26"}, {"state": "TiF₄", "formula": "TiF₄", "bonded_neighbours_Å": {"Ti1": "F4 1.75, F5 1.75, F3 1.75, F2 1.75"}, "bader_charges_e": {"Ti1": 2.42, "F5": -0.61}}, {"state": "SiH₄", "formula": "SiH₄", "bonded_neighbours_Å": {"Si1": "H2 1.48, H4 1.48, H3 1.48, H5 1.48"}, "bader_charges_e": {"Si1": 2.77, "H5": -0.69}}, {"state": "SiH₃F", "formula": "SiH₃F", "bonded_neighbours_Å": {"Si1": "H3 1.48, H2 1.48, H4 1.48, F5 1.60"}, "bader_charges_e": {"Si1": 2.96, "H4": -0.7, "F5": -0.87}}]}, "run_times": ["r²SCAN+rVV10 relaxation in our DFT code, with the learned potential PET-MAD choosing the steps, 12 runs (151 to 156 atoms): 128 to 568 s each on 16 vCPUs (AMD EPYC, AMD EPYC 9755, Intel Xeon).", "r²SCAN+rVV10 single point in our DFT code, with a search for lower electronic states, 12 runs (151 to 156 atoms): 358 to 1,572 s each on 16 vCPUs (AMD EPYC, AMD EPYC 9755, Intel Xeon).", "search for low forms with the learned potential PET-MAD and D3(BJ), 7 runs (151 to 156 atoms): 1,688 to 4,584 s each on 16 vCPUs (AMD EPYC, Intel Xeon).", "search for low forms with the learned potential PET-MAD and D3(BJ) (156 atoms): 3,564 s on 32 vCPUs (AMD EPYC).", "rev-vdW-DF2 single point in our DFT code, with a search for lower electronic states, 5 runs (151 to 156 atoms): 239 to 424 s each on 16 vCPUs (AMD EPYC 9755, Intel Xeon).", "RPBE single point in our DFT code, with a search for lower electronic states, 5 runs (151 to 156 atoms): 184 to 353 s each on 16 vCPUs (AMD EPYC, AMD EPYC 9755, Intel Xeon).", "HSE06-D3(BJ) single point in our DFT code, with a search for lower electronic states (156 atoms): 48 s on one H200.", "ωB97M-V single point in our DFT code, with a search for lower electronic states (156 atoms): 125 s on one H200.", "HSE06-D3(BJ) single point in our DFT code, with a search for lower electronic states, 4 runs (151 to 156 atoms): 50 to 55 s each on one H100.", "ωB97M-V single point in our DFT code, with a search for lower electronic states, 4 runs (151 to 156 atoms): 128 to 172 s each on one H100.", "search for a molecule's low forms with the learned potential OrbMol-v2, 6 runs (2 to 5 atoms): 10 to 16 s each on 8 vCPUs (AMD EPYC, Intel Xeon).", "r²SCAN+rVV10 relaxation of a molecule in our DFT code, with the learned potential OrbMol-v2 choosing the steps, 6 runs (2 to 5 atoms): 10 to 37 s each on 16 vCPUs (AMD EPYC).", "r²SCAN+rVV10 single point of a molecule in our DFT code, with a search for lower electronic states, 6 runs (2 to 5 atoms): 32 to 86 s each on 8 vCPUs (AMD EPYC).", "rev-vdW-DF2 single point of a molecule in our DFT code, with a search for lower electronic states, 6 runs (2 to 5 atoms): 16 to 45 s each on 8 vCPUs (AMD EPYC).", "RPBE single point of a molecule in our DFT code, with a search for lower electronic states, 6 runs (2 to 5 atoms): 8 to 19 s each on 8 vCPUs (AMD EPYC).", "HSE06-D3(BJ) single point of a molecule in our DFT code, with a search for lower electronic states, 5 runs (2 to 5 atoms): 19 to 47 s each on 8 vCPUs (AMD EPYC).", "ωB97M-V single point of a molecule in our DFT code, with a search for lower electronic states, 4 runs (2 to 5 atoms): 66 to 215 s each on 8 vCPUs (AMD EPYC).", "a run of our DFT code that needed more memory (5 atoms): 72 s on 8 vCPUs (AMD EPYC).", "ωB97M-V single point of a molecule in our DFT code, with a search for lower electronic states (5 atoms): 17 s on one H100.", "HSE06-D3(BJ) single point of a molecule in our DFT code, with a search for lower electronic states (5 atoms): 11 s on one H200.", "ωB97M-V single point of a molecule in our DFT code, with a search for lower electronic states (5 atoms): 10 s on one H200."]}